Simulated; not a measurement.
{"formula": "Cs2TcBr5F", "space_group": "I4mm", "property": "refractive index and optical absorption", "method": {"name": "r²SCAN+rVV10 by independent particles, moved to HSE06's gap, without excitons, local fields, phonons or spin–orbit coupling", "program": "dft", "known_error": "We have no test on magnets, and in our tests on 54 other crystals with direct gaps over 1.2 eV, it missed the refractive index measured below the gap by 3% on average."}, "notes": ["In a magnet one shift for all transitions is crude, and those within an ion's own shell, which colour many such crystals, are missing.", "The onsets share the error of HSE06's gap. In our one test on a magnet of a 4d or 5d metal HSE06's gap was about 2 eV wider than the measured one, and in 44 magnetic insulators of 3d metals it missed by 0.7 eV on average.", "The remaining notes are on the crystal's structure and ground state.", "Without a U, the gap in r²SCAN+rVV10 of a compound with moments on an open d shell can be several times too narrow.", "r²SCAN+rVV10 can choose the wrong magnetic order, or give one to a crystal that really has none."], "caution": "Some of these results are doubtful; see the notes after them.", "values": {"refractive_index_at_long_wavelengths": 1.93, "electronic_permittivity": 3.71, "refractive_index_at_589_nm": 2.02, "refractive_index_at_589_nm_by_polarisation": {"across c": 2.07, "along c": 1.91}, "birefringence_at_long_wavelengths": 0.123, "birefringence_at_589_nm": 0.167, "abbe_number": 11, "onset_of_direct_absorption_at_1_per_μm_eV": 3.11, "onset_above_band_gap_eV": 0.21, "onset_of_direct_absorption_at_10_per_μm_eV": 3.16, "direct_absorption_at_589_nm_per_μm": 0, "efficiency_of_an_ideal_solar_cell_0.5_μm_thick_by_direct_absorption_percent": 3.3}, "structure": {"cell": {"a": 7.429, "c": 10.566}, "sites": [["Cs", "4b", 0, 0.5, 0], ["Tc", "2a", 0, 0, 0.2491], ["Br", "2a", 0, 0, 0.0109], ["Br", "8c", 0.2403, 0.2403, 0.2513], ["F", "2a", 0, 0, 0.4322]], "relaxed_in": "r²SCAN+rVV10", "starting_structure": "a calculated one from the Alexandria database"}, "ground_state": {"method": "r²SCAN+rVV10", "program": "dft", "energy_above_hull_meV_per_atom": 35, "magnetic_order": "antiferromagnetic"}, "notes_on_the_results": {"notes": ["Every transition is moved up by 0.94 eV, which makes the least direct gap 2.96 eV, as in HSE06. The band gap in HSE06 is 2.90 eV, and without phonons nothing is absorbed between the two.", "The transition across r²SCAN+rVV10's least direct gap is forbidden or nearly so: its Kane energy 2|p|²/m is under 0.01 eV. The first transition at that point whose mean Kane energy is 1 eV or more lies 1.73 eV higher.", "Some polarisation reaches 1 per μm at 3.10 eV, and at 3.31 eV all of them do, a spread of 0.21 eV. By axis, it is first reached at 3.10 eV across c and 3.31 eV along c.", "Up to 10 eV, the mean ε₂, smoothed by 0.1 eV, has 7 peaks, of which the lowest in energy and the most prominent are 2.1 at 3.7 eV, 2.9 at 4.9 eV, 2.6 at 6.1 eV and 2.7 at 6.8 eV.", "Sunlight (AM1.5G) offers 2.4 mA/cm² above the band gap of 2.90 eV, of which a film 500 nm thick on a mirror, with no reflection at its front, absorbs 1.4 by direct transitions. With only the radiative loss of a perfect absorber with that gap, a film's efficiency would be 3.3%.", "The order of its spins splits polarisations that the given structure makes alike, so the spread of the onsets is unsure, and the birefringence may owe something to that order."]}, "run_times": {"this_property": ["HSE06 single point with band energies (18 atoms, 16 k-points, bands at 4 k-points, spin-polarised): 51 s on 16 vCPUs (AMD EPYC).", "r²SCAN+rVV10 single point with independent-particle optics (18 atoms, 64 k-points, 186 bands, k·p interpolation between the k-points, spin-polarised): 2.4 min on 16 vCPUs (Intel Xeon).", "r²SCAN+rVV10 single point with independent-particle optics (18 atoms, 64 k-points, 1 k-point for the optics, 46 empty bands, spin-polarised): 62 s on 16 vCPUs (Intel Xeon).", "Together these used 69 vCPU-minutes."]}}